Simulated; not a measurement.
{"formula": "GdCuSi", "space_group": "P6_3/mmc", "property": "optical response and colour of a metal", "method": {"name": "r²SCAN", "program": "dft", "known_error": "In our tests on 21 metals, its reflectance near 633 nm missed the measured one by 4 percentage points in the median, but by 19 to 28 in copper, TiN and AuAl₂, and in an earlier test by 38 in VN."}, "notes": ["The spectrum is that of independent particles, without local fields or spin–orbit coupling. The free electrons' damping isn't calculated, but taken as 0.1 eV. The transitions between bands are smeared by 0.1 eV, and their lifetimes, which would smooth peaks and dips, are left out.", "A reflectance is a flat surface's at normal incidence, and the colour is that of its mirror reflection in daylight. They and ε are means over polarisations. The film is free-standing and has that mean ε, and the sunlight is AM1.5G. The sphere is far smaller than the wavelength, and a value for a range is a mean over photon energy. The dip is the lowest clear local minimum from 390 to 750 nm, and its place is only rough.", "r²SCAN puts the filled d bands of Cu too high, so any transitions from them begin too low, in a true metal by some tenths of an eV. These are the figures of the magnetic order that is given, and can change much with that order. The plasma energy and colour can be far off if the moments are false. r²SCAN misplaces the f levels of Gd, so the transitions from or to them are unreliable.", "The lowest plasmon is taken as the first energy at which ε₁ rises through zero with an ε₂ under 2, or under 5 if that zero is sharp. The strongest peak of energy loss can lie far higher. Over 8 eV ε₁ often grazes zero, so the plasmon can be many eV wide, and another zero could have counted. Its energy hasn't been tested against measurement.", "The remaining notes are on the crystal's structure and ground state.", "r²SCAN can choose the wrong magnetic order in a metal."], "caution": "The crystal's structure or ground state is in some doubt; see the notes after the results.", "values": {"unscreened_plasma_energy_of_free_electrons_eV": 3.31, "least_unscreened_plasma_energy_over_polarisations_eV": 2.42, "polarisation_of_plasmon_and_onset": "across c", "lowest_plasmon_eV": 14.97, "interband_onset_eV": null, "reflectance_percent": {"450 nm": 32, "550 nm": 37, "633 nm": 56, "650 nm": 58}, "permittivity_at_633_nm": {"ε1": -4.8, "ε2": 9.6}, "dip_in_reflectance": {"wavelength_nm": 440, "reflectance_percent": 32}, "interband_ε2": {"0.5 eV": 25, "0.75 eV": 26, "1 eV": 26, "1.25 eV": 39, "1.5 eV": 27, "2 eV": 9.0, "3 eV": 8.1, "5 eV": 9.8}, "plasmonic_quality_−ε1/ε2_at_633_nm": 0.49, "colour_CIELAB": {"L*": 70, "a*": 13, "b*": 11, "C*": 17}, "sunlight_absorbed_by_an_opaque_piece_percent": 48, "daylight_through_a_10_nm_film_percent": 48, "width_of_hyperbolic_range_eV": 0.0, "absorption_of_a_small_sphere_in_water_um2_per_um3": {"400 to 700 nm": 23, "700 to 1350 nm": 5.0}, "mean_interband_ε2_from_800_to_2500_nm": 29}, "structure": {"cell": {"a": 4.092, "c": 7.911}, "sites": [["Gd", "2a", 0, 0, 0], ["Cu", "2c", "1/3", "2/3", 0.25], ["Si", "2d", "1/3", "2/3", 0.75]], "relaxed_in": "r²SCAN", "starting_structure": "a calculated one from the Materials Project"}, "ground_state": {"method": "r²SCAN", "program": "dft", "energy_above_hull_meV_per_atom": 0, "magnetic_order": "ferromagnetic", "kind_of_order_is_decided_in_this_method": false}, "notes_on_the_results": {"notes": ["The free electrons' plasma energy is 3.31 eV (3.7 across c and 2.4 along c). The plasmon is given for light polarised across c, where the crystal conducts best. That polarisation's ε₁ first rises through zero at 0.83 eV, but with an ε₂ of 26 that is too damped to count as a plasmon. The lowest zero that is sharp, or has little loss, is the plasmon at 14.97 eV.", "Up to 8 eV, the mean ε₂ of the transitions between bands has local peaks of 39 at 1.2 eV and 10 at 4.7 eV. For light polarised across c, the ε₂ of the transitions between bands is already over 1 at 0.3 eV, the lowest energy that is looked at, so no onset is given. A clear window, in which it stays under 1 just above the plasmon, is looked for only where the plasmon lies under 5 eV.", "At 633 nm, by axis, ε is −6.3 + 8.3i across c and −1.7 + 12i along c. Depending on the polarisation, it reflects 60% across c and 49% along c, a contrast of 11 points.", "Between 0.5 and 5 eV, a small sphere of it in water absorbs with its most prominent peak at 2.17 eV, where its cross-section for each volume is 31 μm² per μm³ and ε is −2.0 + 6.1i for the polarisation that absorbs most. By 5 eV that cross-section has risen further, to 47. The sphere's plasmon needs ε₁ near −3.5 and a small ε₂.", "From 0.41 eV to 0.82 eV, ε₁ is negative for one polarisation and positive for another, and that is the widest of several such stretches. But to count as hyperbolic it has to be larger in size than ε₂ in both, and no such range is 0.05 eV wide. Within that stretch it comes nearest at 0.46 eV, where ε is −29 + 47i across c and 8.2 + 14i along c.", "The remaining notes are on the crystal's structure and ground state.", "Learned potentials relaxed some other structures of this formula and put them higher, and DFT didn't calculate them, so one may still be lower.", "The magnetic order is undecided, since the lowest states are too close to rank with confidence."]}, "run_times": {"this_property": ["r²SCAN single point with independent-particle optics (6 atoms, 1,152 k-points, 58 empty bands, spin-polarised): 28 min on 4 vCPUs (AMD EPYC)."]}}